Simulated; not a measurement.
{"material": "amorphous As₂₇Ge₅Se₆₈", "nominal_atomic_percent": {"As": 27.0, "Ge": 5.0, "Se": 68.0}, "how_its_cells_were_made": "A learned potential (a NEP) cooled 6 melts of about 100 atoms (starting temperature 1200 K) at 0.7 K/ps, under 0.3 GPa, and another, PET-MAD, annealed them. VASP, in r²SCAN+rVV10 without spin, then relaxed each glass's atoms and volume at 0 K. The melts were cooled under a load, which was chosen to bring six trial glasses near their measured densities. So fast a quench leaves more disorder than a real glass has, and the composition may really crystallise or unmix.", "cell": "Number 1 of 6. One cell's values scatter about the glass's.", "atoms_in_the_cell": {"As": 26, "Ge": 5, "Se": 66}, "structure": {"method": "A learned potential's quench, last relaxed in r²SCAN+rVV10 by our DFT code.", "cubic_cell_side_angstrom": 14.44, "positions_angstrom": {"As": [[5.12, 4.21, 9.09], [11.35, 3.66, 4.27], [3.1, 13.88, 14.28], [4.13, 11.34, 1.64], [9.81, 13.31, 12.95], [2.97, 12.07, 9.28], [5.4, 6.1, 12.25], [8.05, 0.09, 7.59], [7.35, 1.53, 1.01], [2.02, 12.22, 3.87], [2.16, 2.63, 13.77], [4.92, 0.89, 8.45], [13.25, 11.01, 5.12], [9.16, 9.08, 13.46], [9.99, 0.54, 3.25], [13.87, 10.16, 7.37], [13.77, 4.35, 12.2], [7.12, 13.44, 10.96], [12.46, 3.24, 7.47], [7.82, 4.01, 3.36], [1.01, 6.64, 10.11], [13.98, 12.13, 13.33], [3.06, 5.47, 4.9], [10.05, 5.8, 13.33], [1.68, 5.43, 1.46], [0.99, 9.82, 11.08]], "Ge": [[14.01, 0.57, 11.27], [9.82, 12.49, 5.92], [4.92, 5.16, 1.17], [5.86, 10.69, 9.26], [1.21, 7.24, 7.68]], "Se": [[1.24, 0.86, 0.63], [7.55, 13.1, 5.67], [7.88, 7.9, 10.1], [2.83, 8.76, 6.78], [7.37, 5.73, 10.86], [12.49, 5.27, 8.79], [7.5, 12.46, 13.11], [6.9, 9.27, 3.13], [13.59, 7.89, 6.66], [11.08, 12.94, 3.93], [10.54, 11.27, 11.72], [3.55, 2.8, 7.9], [3.72, 4.88, 10.98], [11.85, 4.19, 10.78], [4.14, 11.03, 4.0], [0.68, 10.21, 3.91], [3.42, 6.86, 0.5], [1.13, 13.27, 11.9], [8.0, 11.63, 9.54], [1.8, 5.08, 6.9], [8.79, 10.62, 3.41], [3.0, 0.01, 9.57], [13.57, 0.16, 8.96], [11.7, 10.56, 8.36], [4.77, 13.69, 1.56], [13.28, 4.38, 5.53], [12.78, 11.76, 11.24], [6.19, 2.25, 10.02], [6.33, 5.88, 2.92], [13.91, 13.32, 5.47], [4.69, 11.87, 7.57], [9.17, 0.29, 11.12], [10.41, 13.99, 7.66], [8.55, 13.97, 1.64], [10.12, 10.24, 6.65], [10.57, 6.86, 5.17], [3.26, 3.63, 1.98], [9.0, 3.3, 1.33], [8.26, 6.99, 5.54], [6.02, 9.92, 1.07], [12.99, 2.28, 3.19], [0.85, 10.11, 13.48], [4.44, 11.26, 11.1], [12.32, 0.66, 12.8], [1.73, 13.01, 6.12], [10.84, 10.3, 0.39], [6.05, 8.43, 8.61], [10.59, 9.38, 2.51], [10.94, 5.78, 3.09], [8.83, 2.12, 6.53], [13.7, 8.21, 10.63], [0.91, 2.58, 11.36], [12.49, 3.31, 13.92], [8.71, 7.14, 0.39], [1.25, 6.39, 3.61], [0.06, 2.04, 7.93], [6.92, 3.53, 6.31], [10.55, 7.76, 11.99], [7.75, 5.52, 7.28], [6.1, 4.33, 13.73], [11.77, 0.93, 1.68], [12.14, 5.66, 0.14], [4.35, 7.3, 5.73], [2.69, 8.1, 11.0], [4.09, 1.36, 13.18], [6.28, 2.15, 3.11]]}}, "density": {"method": "The volume that VASP's r²SCAN+rVV10 gave after the learned potential's quench.", "known_error": "It was about 4% under the measured density in 32 chalcogenide glasses and films.", "g_per_cm3": 4.15}, "thermal_conductivity": {"method": "Calculated by the harmonic theory of Allen and Feldman, in r²SCAN+rVV10 without spin, by our plane-wave PAW DFT code. That relaxed the cell's atoms again at its volume, to 0.003 eV/Å, and found its force constants by perturbation theory, at 300 eV and Γ. They were interpolated to 4×4×4 wavevectors, with the long-ranged forces of the Born charges. A mode's diffusivity sums its couplings to the others by the heat flux, and we gave that sum's delta function a Gaussian's standard deviation of 0.39 meV, which is four spacings of the lower half of the modes. The modes have Bose–Einstein statistics, and the structure is frozen at every temperature. Anharmonicity, the long free paths of sound waves, any electrons' heat and a film's interfaces are left out.", "known_error": "It usually reads low, and it failed its check on changes. For about 35 chalcogenide glasses and films at room temperature, it gave a median of about 0.75 of the measured value, and 0.6 to 1.15 for eight in ten. Most bulk selenides read about 0.7, as did Ge₂Sb₂Te₅, the best-measured film, while one laboratory's films and two Te-rich glasses mostly read high. It followed the changes among bulk Ge–Ga–Se glasses, but among like tellurides it did worse than assuming none. Other temperatures are unchecked, and many such glasses soften or crystallise below 600 K.", "at_300_k_w_per_m_k": 0.129, "along_x_y_and_z_at_300_k_w_per_m_k": [0.119, 0.137, 0.129], "by_temperature_w_per_m_k": {"100 K": 0.116, "150 K": 0.123, "200 K": 0.126, "250 K": 0.128, "300 K": 0.129, "400 K": 0.129, "500 K": 0.13, "600 K": 0.13}}, "dielectric_response": {"method": "Perturbation theory in r²SCAN+rVV10 by our DFT code, on one shifted k-point, with the ions' part from the harmonic modes at Γ. One soft mode can dominate that part in a cell.", "known_error": "These weren't checked against measurements, and defect levels in a quenched cell's gap can inflate them. In 99 chalcogenide cells the electronic constant was a median 6% above that of a method in VASP, and the static one 9%.", "electronic_dielectric_constant": 7.1, "static_dielectric_constant": 10.2, "mean_born_charges_e": {"As": 1.61, "Ge": 2.33, "Se": -0.81}}, "run_times": ["r²SCAN+rVV10 relaxation, perturbation theory with a field and Allen–Feldman sums in our DFT code (97 atoms): 1,135 s on 16 vCPUs (AMD EPYC)."]}